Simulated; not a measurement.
{"formula": "Na4RuH6", "space_group": "R-3c", "property": "spin–orbit splittings at the band edges", "method": {"name": "r²SCAN with spin–orbit coupling", "program": "dft", "known_error": "In our tests on 11 semiconductors with no atom heavier than tellurium, r²SCAN's split-off energies were typically 5% under the measured ones (in Carrier and Wei, arXiv:cond-mat/0403409), while its gaps are usually too narrow, and its spin splittings have had only one test against measurement (Sakano et al., arXiv:1205.3005)."}, "notes": ["The bands, and so the gap, were made self-consistent with spin–orbit coupling, with no atom moved.", "The crystal has an inversion, which with time reversal keeps every level twofold, so no band's spins are split.", "Coordinates of k are in the reciprocal axes of the conventional cell.", "The remaining notes are on the crystal's structure and ground state.", "The gap in r²SCAN is typically 20 to 30% too narrow, by our tests."], "values": {"r²SCAN_gap_without_the_coupling_eV": 2.4, "r²SCAN_gap_with_the_coupling_eV": 2.33, "valence_top_at": "Γ", "conduction_bottom_at": "Γ", "valence_spin_splitting_meV": 0, "valence_spin_splitting_coefficient_α_eV_Å": 0, "conduction_spin_splitting_meV": 0, "conduction_spin_splitting_coefficient_α_eV_Å": 0}, "structure": {"cell": {"a": 9.044, "c": 11.267}, "sites": [["Na", "6a", 0, 0, 0.25], ["Na", "18e", 0.3803, 0, 0.25], ["Ru", "6b", 0, 0, 0], ["H", "36f", 0.0307, 0.1705, 0.4115]], "relaxed_in": "r²SCAN", "starting_structure": "a calculated one from the Materials Project"}, "ground_state": {"method": "r²SCAN", "program": "dft", "energy_above_hull_meV_per_atom": 0, "magnetic_order": "none"}, "notes_on_the_results": {"notes": ["Without the coupling, the valence edge at the zone-boundary point k = (0, 0.5, 1) has three levels within 156 meV. With it, the second pair of levels there lies 34 meV lower than the first, and the third 190 meV lower. The closest fit to one threefold level has a split-off energy of 86 meV. That doesn't count as a value, since without the coupling another level lies only 4.0 meV beyond them, and may be among those pairs.", "Without the coupling, the conduction edge isn't a threefold level that lies clear of the other bands, so it gets no split-off energy."]}, "run_times": {"this_property": ["r²SCAN+SOC single point with band energies (22 atoms, 32 k-points, with a search for the band edges over many further k-points): 10 s on 16 vCPUs (AMD EPYC)."]}}